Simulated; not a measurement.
{"material": "amorphous GeO₂ on Si", "family": "amorphous insulators on silicon, germanium and other cubic channels", "design": {"channel": "Si", "host": "Ge", "guest": null, "share": 0.5, "nitrogen": 0}, "what": "one periodic stack of amorphous GeO₂ and Si(001), with two interfaces", "formula": "Ge42O100Si88", "method": "A stack is periodic, with two abrupt interfaces on Si(001), and has no native oxide, interlayer, hydrogen or fixed charge. The insulator has just enough extra anions to take the electrons of the faces' cut bonds. The insulator was melted and quenched between the faces by the learned potential PET-MAD, with every mass set to 25 u, under restraints that keep the channel whole, its back bonds free of anions, the anions apart and the film unpolarised. Then r²SCAN relaxed it for up to about eight steps at one k-point, with the channel's inner planes held, and lined up the two sides by the potentials at their atoms. The insulator's edges are medians over 6 cells of the glass alone, which PET-MAD quenched and r²SCAN relaxed. They are from PBE0 with 1/ε∞ of exact exchange, in one snapshot of PET-MAD's zero-point and 300 K vibrations. The channel's edges are HSE06's at r²SCAN's lattice, with the valence edge raised as spin–orbit coupling raises r²SCAN's. The code is our DFT code, but for the channel's lattice and spin–orbit shift and the glass's ε∞, which are VASP's.", "check_against_measurements": {"summary": "This method failed its check, against internal photoemission from one group on 12 channels and photoemission from seven groups on silicon. Between channels, a change in the insulator's conduction edge over the channel's valence edge was 0.68 eV off (root mean square), where 0.5 was allowed and predicting no change gives 0.70. A change of insulator was 0.69 eV off for electrons, against 0.64, and 0.87 for holes, against 0.92. Without silica, both were about twice as far off as predicting no change. Against internal photoemission, the conduction edges of insulators other than silica lay 0.5 eV too low on silicon, on average, and 0.5 eV too high on germanium. Barriers for holes were 0.7 eV too high on average, and Al₂O₃'s and HfO₂'s on silicon 0.9 to 2.3 eV too high. Nine of the alloy channels weren't compared, SiGe among them. The channel's gap, which the barrier for electrons subtracts, is unchecked, as are the density, the permittivity and the bonds.", "properties": {}}, "caveats": ["The potential feels no long-range field, and it sets where the ions near the interface end up, and so the interface's dipole. Melting eight pairs again in r²SCAN moved their mean barriers by up to 0.7 eV, and the standard errors leave that out.", "A stack has a gap if r²SCAN gives it over 0.3 eV at its one k-point. The others are averaged in, and the mean is unsound if they are the majority.", "By our own rule, a cell is partly crystallised if its cations' strongest Bragg peak is over half a perfect crystal's. Glassy ones have 0.15 to 0.4 of it, and some lie between.", "The hybrid's gaps of these glasses can miss those of real films by about 2 eV either way. Silica's is 9.9 eV against a measured 8.9 (Afanas'ev and Stesmans, 2000)."], "this_stack": {"electron_barrier_ev": null, "hole_barrier_ev": null, "r2scan_gap_at_one_k_point_ev": 0.164}, "mean_of_all_stacks": {"electron_barrier_ev": null, "hole_barrier_ev": null, "percent_with_a_gap": 20.0}, "partly_crystallised": false, "strongest_bragg_peak_of_the_cations": 0.194, "mean_atom_of_the_channel_faces": {"bonds_to_insulator_anions": 2.0, "bonds_to_insulator_cations": 0.0, "bonds_along_the_face": 0.0, "share_with_under_four_bonds": 0.0}, "largest_force_left_ev_angstrom": 1.73, "quench_ps": 14.4, "structure_from_learned_potential": {"lattice_angstrom": [[10.88, 0.0, 0.0], [0.0, 10.88, 0.0], [0.0, 0.0, 32.598]], "sites_fractional": [["Si", 0.9709, 0.9754, 0.4213], ["Si", 0.2718, 0.2701, 0.4133], ["Si", 0.0069, 0.5168, 0.4219], ["Si", 0.2269, 0.7156, 0.4186], ["Si", 0.5234, 0.0293, 0.4188], ["Si", 0.737, 0.2314, 0.4232], ["Si", 0.4754, 0.4726, 0.4144], ["Si", 0.7621, 0.7717, 0.4215], ["Si", 0.1154, 0.3745, 0.3777], ["Si", 0.3794, 0.1256, 0.3741], ["Si", 0.1229, 0.8723, 0.38], ["Si", 0.3708, 0.6196, 0.3744], ["Si", 0.6279, 0.3676, 0.3766], ["Si", 0.8701, 0.1204, 0.3775], ["Si", 0.6231, 0.8774, 0.3778], ["Si", 0.8677, 0.6255, 0.379], ["Si", 0.9963, 0.2458, 0.3354], ["Si", 0.2476, 0.9969, 0.3358], ["Si", 0.9981, 0.7486, 0.3359], ["Si", 0.2433, 0.4962, 0.3337], ["Si", 0.5026, 0.2505, 0.3328], ["Si", 0.7483, 0.998, 0.3342], ["Si", 0.4989, 0.75, 0.3353], ["Si", 0.748, 0.4993, 0.3355], ["Si", 0.125, 0.125, 0.292], ["Si", 0.375, 0.375, 0.292], ["Si", 0.125, 0.625, 0.292], ["Si", 0.375, 0.875, 0.292], ["Si", 0.625, 0.125, 0.292], ["Si", 0.875, 0.375, 0.292], ["Si", 0.625, 0.625, 0.292], ["Si", 0.875, 0.875, 0.292], ["Si", 0.0, 0.0, 0.2503], ["Si", 0.25, 0.25, 0.2503], ["Si", 0.0, 0.5, 0.2503], ["Si", 0.25, 0.75, 0.2503], ["Si", 0.5, 0.0, 0.2503], ["Si", 0.75, 0.25, 0.2503], ["Si", 0.5, 0.5, 0.2503], ["Si", 0.75, 0.75, 0.2503], ["Si", 0.125, 0.375, 0.2086], ["Si", 0.375, 0.125, 0.2086], ["Si", 0.125, 0.875, 0.2086], ["Si", 0.375, 0.625, 0.2086], ["Si", 0.625, 0.375, 0.2086], ["Si", 0.875, 0.125, 0.2086], ["Si", 0.625, 0.875, 0.2086], ["Si", 0.875, 0.625, 0.2086], ["Si", 0.0, 0.25, 0.1669], ["Si", 0.25, 0.0, 0.1669], ["Si", 0.0, 0.75, 0.1669], ["Si", 0.25, 0.5, 0.1669], ["Si", 0.5, 0.25, 0.1669], ["Si", 0.75, 0.0, 0.1669], ["Si", 0.5, 0.75, 0.1669], ["Si", 0.75, 0.5, 0.1669], ["Si", 0.125, 0.125, 0.1252], ["Si", 0.375, 0.375, 0.1252], ["Si", 0.125, 0.625, 0.1252], ["Si", 0.375, 0.875, 0.1252], ["Si", 0.625, 0.125, 0.1252], ["Si", 0.875, 0.375, 0.1252], ["Si", 0.625, 0.625, 0.1252], ["Si", 0.875, 0.875, 0.1252], ["Si", 0.004, 0.9951, 0.085], ["Si", 0.2468, 0.2506, 0.0825], ["Si", 0.9991, 0.4977, 0.083], ["Si", 0.2489, 0.7513, 0.0854], ["Si", 0.4987, 0.0044, 0.082], ["Si", 0.7491, 0.2506, 0.0819], ["Si", 0.5104, 0.4909, 0.0853], ["Si", 0.7484, 0.7538, 0.0833], ["Si", 0.1174, 0.372, 0.0396], ["Si", 0.3716, 0.1264, 0.0393], ["Si", 0.1243, 0.8686, 0.0422], ["Si", 0.3806, 0.6219, 0.0511], ["Si", 0.6282, 0.3739, 0.0371], ["Si", 0.88, 0.1201, 0.0448], ["Si", 0.6252, 0.8823, 0.0403], ["Si", 0.8754, 0.6253, 0.0431], ["Si", 0.0154, 0.2168, 0.9994], ["Si", 0.225, 0.0124, 0.001], ["Si", 0.982, 0.7616, 1.0], ["Si", 0.2673, 0.4956, 0.0092], ["Si", 0.4648, 0.2818, 0.9986], ["Si", 0.7833, 0.9794, 0.0011], ["Si", 0.5107, 0.7289, 0.0074], ["Si", 0.7304, 0.5357, 0.9997], ["Ge", 0.8105, 0.841, 0.7893], ["O", 0.2189, 0.199, 0.4529], ["O", 0.9933, 0.4116, 0.8224], ["O", 0.1023, 0.2829, 0.8775], ["O", 0.4673, 0.9746, 0.4612], ["Ge", 0.0545, 0.4733, 0.7797], ["O", 0.2416, 0.8185, 0.6812], ["O", 0.4762, 0.9359, 0.5501], ["O", 0.0989, 0.7044, 0.6151], ["O", 0.1293, 0.6171, 0.703], ["O", 0.5304, 0.947, 0.7409], ["Ge", 0.3172, 0.3251, 0.765], ["Ge", 0.0144, 0.253, 0.5591], ["O", 0.5333, 0.8521, 0.6173], ["O", 0.6659, 0.7633, 0.5516], ["O", 0.0151, 0.9035, 0.5637], ["O", 0.1213, 0.6153, 0.7874], ["O", 0.942, 0.2374, 0.956], ["Ge", 0.7512, 0.6385, 0.6649], ["O", 0.7656, 0.9391, 0.5925], ["Ge", 0.7398, 0.4942, 0.9056], ["O", 0.7702, 0.2744, 0.7357], ["O", 0.0936, 0.835, 0.7546], ["O", 0.4029, 0.0187, 0.6762], ["O", 0.8137, 0.6816, 0.7877], ["O", 0.5273, 0.5368, 0.4551], ["O", 0.4679, 0.6332, 0.5908], ["Ge", 0.4779, 0.3575, 0.9116], ["O", 0.0225, 0.0305, 0.4652], ["O", 0.1187, 0.6266, 0.5196], ["Ge", 0.5717, 0.9781, 0.7945], ["O", 0.9283, 0.8853, 0.8226], ["O", 0.8905, 0.632, 0.5455], ["O", 0.0168, 0.4752, 0.6534], ["Ge", 0.5893, 0.6353, 0.4908], ["O", 0.765, 0.0415, 0.9561], ["O", 0.9595, 0.4898, 0.4687], ["O", 0.7176, 0.4596, 0.7836], ["O", 0.2723, 0.4592, 0.5997], ["O", 0.3674, 0.3955, 0.9916], ["O", 0.6206, 0.1277, 0.7854], ["Ge", 0.1731, 0.9251, 0.7911], ["O", 0.7639, 0.2621, 0.8314], ["O", 0.8953, 0.1502, 0.5665], ["O", 0.2833, 0.2831, 0.8146], ["Ge", 0.4716, 0.2126, 0.5754], ["Ge", 0.9909, 0.5342, 0.519], ["O", 0.2126, 0.8237, 0.8313], ["Ge", 0.6259, 0.9827, 0.6157], ["O", 0.1162, 0.0497, 0.8201], ["O", 0.2797, 0.7423, 0.4643], ["O", 0.1187, 0.6156, 0.4265], ["Ge", 0.8439, 0.1486, 0.9257], ["O", 0.0755, 0.4667, 0.9301], ["Ge", 0.2004, 0.7442, 0.7264], ["O", 0.878, 0.8669, 0.9931], ["O", 0.4915, 0.2443, 0.9506], ["Ge", 0.0234, 0.4297, 0.8788], ["O", 0.8694, 0.8708, 0.4352], ["O", 0.2708, 0.7722, 0.554], ["Ge", 0.1297, 0.6181, 0.9324], ["O", 0.5855, 0.4701, 0.9232], ["Ge", 0.4329, 0.0271, 0.8687], ["O", 0.8655, 0.4129, 0.8874], ["Ge", 0.6509, 0.2118, 0.8647], ["O", 0.8978, 0.7035, 0.6726], ["O", 0.5044, 0.3705, 0.5761], ["Ge", 0.0799, 0.3878, 0.6943], ["O", 0.3412, 0.5179, 0.5215], ["O", 0.2414, 0.7188, 0.9083], ["O", 0.4649, 0.7198, 0.5128], ["O", 0.5512, 0.6547, 0.7955], ["O", 0.3435, 0.1994, 0.6097], ["Ge", 0.7871, 0.434, 0.7361], ["O", 0.3709, 0.3728, 0.4292], ["Ge", 0.3941, 0.0518, 0.7281], ["Ge", 0.6939, 0.5958, 0.8109], ["O", 0.7268, 0.5021, 0.6932], ["O", 0.4261, 0.9871, 0.8162], ["O", 0.2227, 0.9477, 0.6081], ["Ge", 0.3353, 0.8275, 0.9322], ["O", 0.3237, 0.3853, 0.8998], ["O", 0.8079, 0.2854, 0.46], ["Ge", 0.2468, 0.3195, 0.6223], ["O", 0.3199, 0.1293, 0.8844], ["O", 0.2604, 0.9461, 0.9579], ["O", 0.6265, 0.1297, 0.4322], ["O", 0.5221, 0.3053, 0.8623], ["Ge", 0.4067, 0.4983, 0.5701], ["O", 0.1251, 0.1188, 0.9892], ["Ge", 0.4046, 0.5993, 0.785], ["O", 0.0822, 0.6004, 0.871], ["Ge", 0.7396, 0.6252, 0.5623], ["O", 0.6184, 0.6329, 0.9953], ["O", 0.5921, 0.0631, 0.8703], ["O", 0.9526, 0.4629, 0.7366], ["O", 0.4275, 0.8902, 0.8946], ["Ge", 0.7652, 0.1981, 0.7823], ["O", 0.1601, 0.3782, 0.7486], ["O", 0.9852, 0.4062, 0.5531], ["Ge", 0.6638, 0.8935, 0.7053], ["O", 0.411, 0.454, 0.7613], ["Ge", 0.9587, 0.0433, 0.8324], ["O", 0.4408, 0.768, 0.9661], ["O", 0.655, 0.5337, 0.5274], ["O", 0.3373, 0.7109, 0.7532], ["O", 0.7831, 0.9125, 0.7416], ["Ge", 0.0374, 0.635, 0.6575], ["O", 0.8953, 0.1067, 0.7875], ["O", 0.0207, 0.7196, 0.954], ["O", 0.6986, 0.7208, 0.4634], ["O", 0.2756, 0.9843, 0.7545], ["O", 0.7964, 0.5296, 0.9548], ["O", 0.7072, 0.596, 0.8642], ["Ge", 0.1867, 0.666, 0.8357], ["O", 0.9119, 0.0779, 0.8824], ["O", 0.2271, 0.3414, 0.6752], ["O", 0.6734, 0.8769, 0.8165], ["Ge", 0.045, 0.1469, 0.6561], ["O", 0.6494, 0.7404, 0.6909], ["O", 0.9514, 0.0302, 0.6398], ["O", 0.094, 0.245, 0.6114], ["Ge", 0.146, 0.8248, 0.5828], ["Ge", 0.277, 0.6657, 0.5117], ["O", 0.4369, 0.1671, 0.5253], ["O", 0.6688, 0.0061, 0.6688], ["O", 0.9897, 0.2526, 0.6915], ["Ge", 0.26, 0.9613, 0.6589], ["Ge", 0.2579, 0.2707, 0.8674], ["O", 0.2216, 0.5992, 0.9777], ["Ge", 0.909, 0.0014, 0.588], ["O", 0.3958, 0.2098, 0.7385], ["O", 0.2513, 0.9885, 0.5049], ["Ge", 0.5074, 0.78, 0.5663], ["O", 0.5887, 0.1322, 0.6003], ["O", 0.3278, 0.5869, 0.8326], ["O", 0.1285, 0.1946, 0.529], ["Ge", 0.1505, 0.0992, 0.4867], ["Ge", 0.4107, 0.013, 0.5095], ["O", 0.7203, 0.2423, 0.9121], ["O", 0.1692, 0.0793, 0.6804], ["O", 0.7322, 0.5893, 0.615]]}, "structure_after_r2scan": {"lattice_angstrom": [[10.88, 0.0, 0.0], [0.0, 10.88, 0.0], [0.0, 0.0, 32.598]], "sites_fractional": [["Si", 0.9768, 0.9809, 0.4215], ["Si", 0.2772, 0.2715, 0.4118], ["Si", 0.0131, 0.5199, 0.4215], ["Si", 0.2321, 0.7203, 0.4181], ["Si", 0.5234, 0.0369, 0.4184], ["Si", 0.7389, 0.2363, 0.4193], ["Si", 0.4771, 0.477, 0.4139], ["Si", 0.7665, 0.7769, 0.4205], ["Si", 0.1177, 0.3754, 0.3779], ["Si", 0.3824, 0.1287, 0.3723], ["Si", 0.1267, 0.8766, 0.3792], ["Si", 0.3732, 0.6232, 0.3732], ["Si", 0.6277, 0.3736, 0.3746], ["Si", 0.8755, 0.121, 0.3758], ["Si", 0.623, 0.8806, 0.3785], ["Si", 0.8706, 0.6276, 0.3793], ["Si", 0.9991, 0.2483, 0.335], ["Si", 0.25, 0.9995, 0.3351], ["Si", 0.9999, 0.7504, 0.3362], ["Si", 0.2447, 0.4971, 0.3341], ["Si", 0.505, 0.2529, 0.3322], ["Si", 0.7489, 0.9991, 0.3345], ["Si", 0.5018, 0.7525, 0.3351], ["Si", 0.7515, 0.5029, 0.3351], ["Si", 0.125, 0.125, 0.292], ["Si", 0.375, 0.375, 0.292], ["Si", 0.125, 0.625, 0.292], ["Si", 0.375, 0.875, 0.292], ["Si", 0.625, 0.125, 0.292], ["Si", 0.875, 0.375, 0.292], ["Si", 0.625, 0.625, 0.292], ["Si", 0.875, 0.875, 0.292], ["Si", 0.0, 0.0, 0.2503], ["Si", 0.25, 0.25, 0.2503], ["Si", 0.0, 0.5, 0.2503], ["Si", 0.25, 0.75, 0.2503], ["Si", 0.5, 0.0, 0.2503], ["Si", 0.75, 0.25, 0.2503], ["Si", 0.5, 0.5, 0.2503], ["Si", 0.75, 0.75, 0.2503], ["Si", 0.125, 0.375, 0.2086], ["Si", 0.375, 0.125, 0.2086], ["Si", 0.125, 0.875, 0.2086], ["Si", 0.375, 0.625, 0.2086], ["Si", 0.625, 0.375, 0.2086], ["Si", 0.875, 0.125, 0.2086], ["Si", 0.625, 0.875, 0.2086], ["Si", 0.875, 0.625, 0.2086], ["Si", 0.0, 0.25, 0.1669], ["Si", 0.25, 0.0, 0.1669], ["Si", 0.0, 0.75, 0.1669], ["Si", 0.25, 0.5, 0.1669], ["Si", 0.5, 0.25, 0.1669], ["Si", 0.75, 0.0, 0.1669], ["Si", 0.5, 0.75, 0.1669], ["Si", 0.75, 0.5, 0.1669], ["Si", 0.125, 0.125, 0.1252], ["Si", 0.375, 0.375, 0.1252], ["Si", 0.125, 0.625, 0.1252], ["Si", 0.375, 0.875, 0.1252], ["Si", 0.625, 0.125, 0.1252], ["Si", 0.875, 0.375, 0.1252], ["Si", 0.625, 0.625, 0.1252], ["Si", 0.875, 0.875, 0.1252], ["Si", 0.0037, 0.9956, 0.085], ["Si", 0.2463, 0.2516, 0.0818], ["Si", 0.9989, 0.4989, 0.0824], ["Si", 0.249, 0.7513, 0.0848], ["Si", 0.4984, 0.0043, 0.082], ["Si", 0.7489, 0.2513, 0.0819], ["Si", 0.5083, 0.4928, 0.0845], ["Si", 0.7482, 0.7538, 0.0832], ["Si", 0.118, 0.3751, 0.0378], ["Si", 0.372, 0.1264, 0.0387], ["Si", 0.1245, 0.8705, 0.0416], ["Si", 0.3784, 0.6225, 0.049], ["Si", 0.6285, 0.3748, 0.0363], ["Si", 0.879, 0.1203, 0.0448], ["Si", 0.6238, 0.8814, 0.0401], ["Si", 0.8751, 0.6276, 0.0421], ["Si", 0.0143, 0.2176, 0.9995], ["Si", 0.2236, 0.0158, 0.0003], ["Si", 0.9809, 0.7663, 0.9995], ["Si", 0.2704, 0.4945, 0.0056], ["Si", 0.4678, 0.2793, 0.9976], ["Si", 0.7816, 0.9795, 0.0016], ["Si", 0.5099, 0.7298, 0.0059], ["Si", 0.7285, 0.5377, 0.999], ["Ge", 0.827, 0.848, 0.7885], ["O", 0.2343, 0.1862, 0.4494], ["O", 0.0017, 0.4251, 0.8218], ["O", 0.0996, 0.2841, 0.8766], ["O", 0.4602, 0.9924, 0.4606], ["Ge", 0.0625, 0.503, 0.7818], ["O", 0.2315, 0.8474, 0.6831], ["O", 0.4956, 0.9426, 0.5464], ["O", 0.1322, 0.7113, 0.6141], ["O", 0.1346, 0.6454, 0.7058], ["O", 0.5716, 0.8701, 0.7367], ["Ge", 0.3234, 0.3583, 0.7654], ["Ge", 0.0282, 0.2687, 0.5591], ["O", 0.5412, 0.8646, 0.6158], ["O", 0.6779, 0.7645, 0.5527], ["O", 0.0346, 0.9184, 0.5687], ["O", 0.1335, 0.6412, 0.7915], ["O", 0.9383, 0.2399, 0.9565], ["Ge", 0.7772, 0.6258, 0.6594], ["O", 0.7738, 0.9569, 0.5883], ["Ge", 0.7345, 0.4976, 0.9056], ["O", 0.7976, 0.2862, 0.7382], ["O", 0.1022, 0.8628, 0.7581], ["O", 0.4129, 0.0423, 0.6843], ["O", 0.8247, 0.6869, 0.793], ["O", 0.5346, 0.5451, 0.4527], ["O", 0.4761, 0.6427, 0.5895], ["Ge", 0.4764, 0.3567, 0.9116], ["O", 0.0288, 0.0377, 0.4647], ["O", 0.1314, 0.636, 0.5166], ["Ge", 0.5708, 0.9693, 0.78], ["O", 0.9407, 0.8851, 0.8248], ["O", 0.8973, 0.6452, 0.5395], ["O", 0.0368, 0.496, 0.6544], ["Ge", 0.5961, 0.6409, 0.4898], ["O", 0.7531, 0.0473, 0.9578], ["O", 0.9733, 0.4913, 0.4685], ["O", 0.7109, 0.4757, 0.7817], ["O", 0.28, 0.4664, 0.5966], ["O", 0.3708, 0.3927, 0.9898], ["O", 0.635, 0.1201, 0.7706], ["Ge", 0.1799, 0.9578, 0.7943], ["O", 0.7591, 0.263, 0.8277], ["O", 0.9149, 0.1579, 0.5624], ["O", 0.2761, 0.3331, 0.8154], ["Ge", 0.4841, 0.222, 0.578], ["Ge", 0.0042, 0.5445, 0.5183], ["O", 0.217, 0.8519, 0.8341], ["Ge", 0.6408, 0.9898, 0.6184], ["O", 0.112, 0.0697, 0.8267], ["O", 0.2883, 0.7494, 0.4629], ["O", 0.1242, 0.6202, 0.4241], ["Ge", 0.8373, 0.1502, 0.9275], ["O", 0.0619, 0.4709, 0.929], ["Ge", 0.2049, 0.7729, 0.7297], ["O", 0.878, 0.8712, 0.9895], ["O", 0.4938, 0.24, 0.9496], ["Ge", 0.0189, 0.4298, 0.878], ["O", 0.8741, 0.8768, 0.4332], ["O", 0.2834, 0.789, 0.5523], ["Ge", 0.1283, 0.6196, 0.9297], ["O", 0.5818, 0.471, 0.9244], ["Ge", 0.4437, 0.0219, 0.8624], ["O", 0.8578, 0.4246, 0.8818], ["Ge", 0.6528, 0.2188, 0.8638], ["O", 0.9123, 0.7158, 0.6607], ["O", 0.5165, 0.3802, 0.575], ["Ge", 0.0927, 0.4098, 0.6964], ["O", 0.3531, 0.5289, 0.5204], ["O", 0.239, 0.7333, 0.9062], ["O", 0.4755, 0.7288, 0.5115], ["O", 0.5606, 0.6784, 0.7964], ["O", 0.3547, 0.2133, 0.6112], ["Ge", 0.7995, 0.4453, 0.7385], ["O", 0.3742, 0.376, 0.4281], ["Ge", 0.4151, 0.0816, 0.7402], ["Ge", 0.6965, 0.6084, 0.8123], ["O", 0.7582, 0.4947, 0.69], ["O", 0.4422, 0.9526, 0.8141], ["O", 0.2543, 0.9602, 0.6106], ["Ge", 0.3377, 0.8371, 0.931], ["O", 0.321, 0.3779, 0.9006], ["O", 0.8195, 0.2972, 0.4525], ["Ge", 0.2578, 0.3331, 0.6239], ["O", 0.3267, 0.1291, 0.872], ["O", 0.26, 0.9535, 0.9567], ["O", 0.63, 0.1362, 0.4299], ["O", 0.5265, 0.3159, 0.8617], ["Ge", 0.4166, 0.5063, 0.5695], ["O", 0.1232, 0.1207, 0.9876], ["Ge", 0.4105, 0.6327, 0.7872], ["O", 0.0897, 0.6097, 0.8722], ["Ge", 0.7514, 0.6247, 0.5602], ["O", 0.6179, 0.6357, 0.9922], ["O", 0.5965, 0.0709, 0.867], ["O", 0.9594, 0.4915, 0.739], ["O", 0.4373, 0.9016, 0.8964], ["Ge", 0.7722, 0.1921, 0.78], ["O", 0.1661, 0.4116, 0.7481], ["O", 0.9904, 0.4204, 0.5534], ["Ge", 0.6973, 0.8701, 0.7035], ["O", 0.4117, 0.491, 0.7619], ["Ge", 0.9569, 0.0433, 0.8358], ["O", 0.4383, 0.7703, 0.9651], ["O", 0.6642, 0.5375, 0.5245], ["O", 0.3438, 0.7419, 0.7544], ["O", 0.8305, 0.8792, 0.7352], ["Ge", 0.0605, 0.6553, 0.6574], ["O", 0.8972, 0.0967, 0.7885], ["O", 0.0266, 0.7216, 0.9547], ["O", 0.7045, 0.7284, 0.4627], ["O", 0.2595, 0.0487, 0.76], ["O", 0.7963, 0.5283, 0.9544], ["O", 0.6949, 0.6017, 0.8657], ["Ge", 0.197, 0.6945, 0.8418], ["O", 0.9001, 0.0772, 0.8843], ["O", 0.2382, 0.366, 0.6752], ["O", 0.6945, 0.9092, 0.8103], ["Ge", 0.0486, 0.1679, 0.6568], ["O", 0.6719, 0.7294, 0.6788], ["O", 0.9489, 0.0571, 0.6402], ["O", 0.1053, 0.2589, 0.6101], ["Ge", 0.1706, 0.8436, 0.5863], ["Ge", 0.2896, 0.678, 0.5119], ["O", 0.4446, 0.1769, 0.5278], ["O", 0.6968, 0.9938, 0.6692], ["O", 0.9984, 0.2783, 0.6909], ["Ge", 0.2798, 0.9876, 0.6631], ["Ge", 0.2554, 0.2728, 0.8647], ["O", 0.2358, 0.5896, 0.9696], ["Ge", 0.9195, 0.0154, 0.5888], ["O", 0.3869, 0.2492, 0.7352], ["O", 0.2539, 0.0034, 0.5096], ["Ge", 0.5202, 0.7895, 0.5663], ["O", 0.5989, 0.1402, 0.6033], ["O", 0.3403, 0.6221, 0.8355], ["O", 0.1337, 0.2281, 0.5222], ["Ge", 0.1555, 0.1094, 0.4872], ["Ge", 0.4151, 0.0253, 0.5111], ["O", 0.7226, 0.2503, 0.9112], ["O", 0.1787, 0.1071, 0.6769], ["O", 0.7532, 0.5672, 0.6102]]}, "definitions": "The barrier for holes is the channel's valence edge less the insulator's, and that for electrons is the insulator's conduction edge less the channel's. By our own rule, the glass's valence edge passes over one filled level for every 20 anions, which in oxides usually puts it 0.2 to 0.7 eV under the highest, and with nitrogen can put it further. Its conduction edge passes over up to as many empty levels that are spread over fewer than ten atoms.", "notes_on_the_results": {"why_null": "Most of this design's stacks have no gap, so charge can cross their interfaces and pin the line-up. The mean barriers are left null, as are those of each stack with no gap."}, "run_times": ["r²SCAN and HSE06 on the channel's crystal in our DFT code (8 atoms): 26 s on 16 vCPUs (Intel Xeon).", "melt, quench and vibrations of the glass with PET-MAD, 6 runs (114 atoms): 2,234 to 2,953 s each on 4 vCPUs (AMD EPYC).", "r²SCAN relaxation of the glass in our DFT code, 6 runs (114 atoms): 148 to 634 s each on 16 vCPUs (AMD EPYC, Intel Xeon).", "levels of the glass in our DFT code, once with HSE06 and twice with dielectric-dependent PBE0, 6 runs (114 atoms): 408 to 4,064 s each on 16 vCPUs (AMD EPYC, Intel Xeon).", "melt and quench of the insulator on the channel with PET-MAD, 10 runs (230 atoms): 633 to 1,561 s each on 16 vCPUs (AMD EPYC, Intel Xeon).", "r²SCAN relaxation of the stack in our DFT code, 10 runs (230 atoms): 151 to 324 s each on 16 vCPUs (AMD EPYC)."]}